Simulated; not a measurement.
{"formula": "LaAc4N5", "space_group": "I4", "property": "spin–orbit splittings at the band edges", "method": {"name": "r²SCAN with spin–orbit coupling", "program": "dft", "known_error": "In our tests on 11 semiconductors with no atom heavier than tellurium, r²SCAN's split-off energies were typically 5% under the measured ones (in Carrier and Wei, arXiv:cond-mat/0403409), while its gaps are usually too narrow, and its spin splittings have had only one test against measurement (Sakano et al., arXiv:1205.3005)."}, "notes": ["The bands, and so the gap, were made self-consistent with spin–orbit coupling, with no atom moved.", "Coordinates of k are in the reciprocal axes of the conventional cell."], "caution": "Some of these results are doubtful; see the notes after them.", "values": {"r²SCAN_gap_without_the_coupling_eV": 0.21, "r²SCAN_gap_with_the_coupling_eV": 0.15, "valence_top_at": "near k = (0.45, 0.52, 0)", "conduction_bottom_at": "zone-boundary point k = (1, 0, 0)", "valence_spin_splitting_meV": 75, "valence_spin_splitting_coefficient_α_eV_Å": 0.91, "conduction_spin_splitting_meV": 0, "conduction_spin_splitting_coefficient_α_eV_Å": "under 0.05"}, "structure": {"cell": {"a": 8.453, "c": 5.848}, "sites": [["La", "2a", 0, 0, 0], ["Ac", "8c", 0.102, 0.2992, 0.5031], ["N", "2a", 0, 0, 0.591], ["N", "8c", 0.0966, 0.2957, 0.064]], "relaxed_in": "r²SCAN", "starting_structure": "a calculated one from the Alexandria database"}, "ground_state": {"method": "r²SCAN", "program": "dft", "energy_above_hull_meV_per_atom": 0, "magnetic_order": "none"}, "notes_on_the_results": {"notes": ["r²SCAN's gap with the coupling, 0.15 eV, is well under HSE06's with spin–orbit coupling, 0.71, which can make the spin splittings many times too large.", "Without the coupling, neither edge is a threefold level that lies clear of the other bands, so no split-off energy is given.", "Spins at the valence edge: the band's two branches lie 75 meV apart. The edge lies 0.042 Å⁻¹ from the zone-boundary point k = (0.5, 0.5, 0), where time reversal makes them meet, and 19 meV higher than the band there. Near that point they part by 2αk, with a linear coefficient α of 0.91 eV Å along [3 −1 0], 0.11 along [1 3 0], and next to nothing at right angles to both. The spins keep mostly to one axis, along [1 3 0]. Their component along it makes up 99% of their squared length, with each direction of k weighted by its splitting squared. The points that are equivalent to it, or nearly, have other axes, and over them all the share is 50%. Rashba's pattern makes up 41% of the spins' squared length, with the same weights.", "Spins at the conduction edge: the band's two branches lie within 1 meV of each other. Near the zone-boundary point k = (1, 0, 0) they have no splitting that is linear in k, or one with a coefficient under 0.05 eV Å. The fit gives about 0.020, which is too small to be resolved here.", "The remaining notes are on the crystal's structure and ground state.", "In r²SCAN, a gap as narrow as this crystal's is often half the real one, or less."]}, "run_times": {"this_property": ["r²SCAN+SOC single point with band energies (10 atoms, 96 k-points, with a search for the band edges over many further k-points): 2.1 min on 16 vCPUs (AMD EPYC)."]}}